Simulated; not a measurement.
{"formula": "Sc3Pd5In", "space_group": "P6_3/mcm", "property": "orbital make-up of the electronic states", "method": {"name": "r²SCAN, with Löwdin's projections of the states", "program": "our DFT code", "known_error": "In our tests on 61 crystals, our DFT code and VASP agreed within 0.05 eV on a centre and 1 point on a share nine times in ten, but another choice of orbitals often changes a share by 10 to 60% of itself, and typically moves a centre by 0.1 eV, or by 0.3 for an early metal's d and 0.7 for a metal's p."}, "notes": ["Our DFT code projects the states on free atoms' orbitals, made orthogonal by Löwdin's method, and our own script averages over energy, so counts and shares are approximate.", "A shell's centre is the mean energy of the middle 80% of its filled states, over all its element's atoms, and its marks are the means around their 10% and 90% points. Its count includes its share of the bonds, so a formally empty shell has one too.", "Energies are from the Fermi level, and states are counted down to −12 eV, or −17 for Sc 3d, In 5s and In 5p. A shell may have gaps between its marks, so its centre is a mean and needn't be a level. Weight in a distant band can pull a mark far out, and the centre too.", "Densities of states are of both spins, and are converged to about 5%, except beside narrow peaks and in dips. Those at the Fermi level are averaged over about 0.1 eV, so beside a steep edge they take in its tail.", "The rest of the states lies in shells that aren't named, such as most elements' outer s, or in no orbital, as between the atoms. Most metals' empty p shells aren't projected on, so their neighbours' counts and shares take in part of that weight.", "The d shell of Sc is wide enough to take in part of the neighbours' states, so its weight in the filled states and at the Fermi level can be too high.", "These states are calculated without spin–orbit coupling, which would split In 5p."], "values": {"filled_shells": {"Sc 3d": {"electrons_per_atom": 1.7, "centre_eV": -2.56, "lower_mark_eV": -4.6, "upper_mark_eV": -0.3}, "Pd 4d": {"electrons_per_atom": 9.3, "centre_eV": -3.32, "lower_mark_eV": -4.5, "upper_mark_eV": -1.9}, "In 5s": {"electrons_per_atom": 1.1, "centre_eV": -6.17, "lower_mark_eV": -8.6, "upper_mark_eV": -1.1}, "In 5p": {"electrons_per_atom": 2.4, "centre_eV": -3.34, "lower_mark_eV": -6.6, "upper_mark_eV": -0.5}}, "states_at_the_fermi_level_per_eV_per_atom": 0.45, "mean_states_per_eV_per_atom_in_ranges_from_the_fermi_level": {"−1.5 to 0 eV": 0.46, "−0.3 to 0 eV": 0.53, "0 to 0.3 eV": 0.44, "0 to 1.5 eV": 0.57}, "shares_at_the_fermi_level_percent": {"Sc 3d": 45, "Pd 4d": 16, "In 5p": 10, "In 5s": 2, "the rest": 27}, "states_at_the_fermi_level_per_eV_per_atom_of_its_element": {"Sc 3d": 0.61, "Pd 4d": 0.13, "In 5s": 0.061, "In 5p": 0.39}}, "structure": {"cell": {"a": 7.997, "c": 5.641}, "sites": [["Sc", "6g", 0.3608, 0, 0.25], ["Pd", "4d", "1/3", "2/3", 0], ["Pd", "6g", 0.6844, 0, 0.25], ["In", "2b", 0, 0, 0]], "relaxed_in": "r²SCAN", "starting_structure": "a calculated one from the Alexandria database"}, "ground_state": {"method": "r²SCAN", "program": "our DFT code", "energy_above_hull_meV_per_atom": 60, "magnetic_order": "none"}, "notes_on_the_results": {"notes": ["Within 1.5 eV of the Fermi level the density of states, per eV and atom and averaged over about 0.1 eV, is highest (0.83) at the upper end of that range. Within 1.5 eV of the Fermi level it is lowest (0.38) at −1.15 eV."]}, "run_times": {"this_property": ["Our DFT code, r²SCAN single point with density of states (18 atoms, 175 k-points, 1,200-point k-mesh for the density of states): 42 s on 16 vCPUs (Intel Xeon)."]}}